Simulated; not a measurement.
{"formula": "CuZn2InS4", "space_group": "I-42m", "property": "point defect", "of": {"defect": "Zn on Cu's site"}, "method": {"name": "HSE06 supercell at one k-point, with the atoms held where r²SCAN left them after a search in PBEsol, and corrected for its size", "program": "VASP 6.6.1, with our DFT code for the band gap and the permittivities, and pydefect 0.10.1 for the correction"}, "notes": ["Charges from +1 to −1 were calculated, in a supercell of 48 atoms whose images lie 10.2 Å apart. There, at one mean-value k-point, away from Γ, VASP relaxed ten defect structures with PBEsol, and then, with r²SCAN, the best at each charge that the defect held. A relaxation stops, often at its first step in the second functional, once it is predicted to gain under 4 meV more in the first or 8 meV in the second, and that gain is counted. One that runs out of steps may have up to 50 meV left. The size correction (after Kumagai and Oba) uses a static permittivity of 9.5 to 9.8 by axis.", "Only the nearest neighbours are listed, so longer bonds may be left out.", "A shallow level's depth isn't the hybrid's own, since the model takes its mass and permittivity from the study in r²SCAN.", "The remaining notes are on the crystal's structure and ground state.", "r²SCAN puts Cu's and Ag's filled d levels too high, so such a compound's gap is typically 0.6 to 1.1 eV too narrow, and can close."], "caution": "Some of these results are doubtful; see the notes after them.", "values": {"host_band_gap_eV": 2.04, "stable_charges": [1, 0], "transition_levels": [{"charges": "+1/0", "above_valence_band_eV": 2.01, "below_conduction_band_eV": 0.03, "kind": "shallow donor"}]}, "structure": {"cell": {"a": 5.454, "c": 10.958}, "sites": [["Cu", "2a", 0, 0, 0], ["Zn", "4d", 0, 0.5, 0.25], ["In", "2b", 0, 0, 0.5], ["S", "8i", 0.2362, 0.2362, 0.1286]], "relaxed_in": "r²SCAN", "starting_structure": "a calculated one from the Materials Project"}, "ground_state": {"method": "r²SCAN", "program": "our DFT code", "energy_above_hull_meV_per_atom": 5, "magnetic_order": "none"}, "notes_on_the_results": {"notes": ["VASP then ran HSE06 on two of the defect's structures and on the perfect cell, with the atoms held. Those are the states that were stable in r²SCAN or might become so, and the hybrid hasn't tested any other charge. The valence-band top is the perfect cell's highest level, moved by r²SCAN's step from its k-point to the true top, and the gap of 2.0 eV is HSE06's by our DFT code.", "As the Fermi level rises through the gap, the defect's charge goes from +1 to 0. (+1/0) is shallow: no deeper state of its electron was found, and a hydrogen-like model with a calculated band mass of 0.18 free-electron masses binds it by roughly 0.027 eV. No negative state was found to be stable in the gap.", "Counting from the valence-band top, the study from r²SCAN's energies, in the same gap, has (+1/0) shallow, about 0.027 eV from the conduction-band bottom by a hydrogen-like model.", "At a charge of +1, it has 4 S at 2.33 Å, where Cu had 4 S at 2.30 Å.", "In HSE06 some of the charge is in a band at a charge of 0, so that state is left out.", "At a charge of −1 the extra electrons spread widely from each of the search's usual starting structures that settled in PBEsol, whose conduction band lies too low. So three distorted starting structures were relaxed again at a k-point where that band lies 0.30 eV higher. The lowest structure that kept those electrons localised was relaxed in r²SCAN at the usual k-point, and kept them there too.", "These further numbers aren't settled. A state at a charge of 0 isn't counted, since some of the charge is in a band. If it is counted, then by HSE06's own states, at +1 and 0, (+1/0) lies 0.75 eV inside the conduction band. The energy of so spread an electron depends on the cell. At its one k-point, the perfect crystal's lowest empty level lies 1.11 eV above the conduction-band bottom, and the electron gains up to 0.13 eV by exchange with itself."], "on_the_method": {"known_error": "This sort of defect wasn't checked systematically, but donors' levels deeper than 0.1 eV were 0.3 eV from measured ones on average, and anion vacancies' 0.5 eV."}}, "run_times": {"this_property": ["Our DFT code, r²SCAN single point (8 atoms, 75 k-points): 5 s on 4 vCPUs (Intel Xeon 6975P-C).", "Our DFT code, HSE06 single point (8 atoms, 5×5×5 k-mesh): 33 s on 16 vCPUs (AMD EPYC).", "Our DFT code, r²SCAN single point with band energies (8 atoms, 147 k-points, bands at 4 k-points): 5 s on 4 vCPUs (Intel Xeon 6975P-C).", "Our DFT code, r²SCAN DFPT Γ-point phonons, permittivity and Born charges with their ground state (8 atoms, 147 k-points, further k-points of its own for the field's response): 79 s on 4 vCPUs (Intel Xeon 6975P-C).", "pydefect, finite-size charge corrections, 15 runs: 2 to 3 s each on 4 vCPUs, summing to 32 s.", "Its runs, timed or not, include those on the perfect crystal, and the semilocal search for the defect's structures."]}}